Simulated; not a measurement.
{"series": "Ions by the loss of OMe from Si(NMe2)₃₋ₙ(OMe)ₙ, in the gas", "what_changes": "the number of NMe2 ligands that OMe replaces, n", "about": "These values are gathered from the members' own records, and the series may have further members that aren't given here. A pair of members is compared in the methods that have both. The methods disagree on it if two put it in opposite orders, each by more than any stated margin, and it's otherwise too close to tell if one is within that margin. Signs are counted likewise. A percentage is null where the mean size is within the margin. Agreement between methods doesn't show that they're right.", "quantities": [{"quantity": "the threshold at 0 K of dissociative attachment, with the electron on what is lost, in eV", "methods_and_checks": ["A threshold is the least energy that an electron has to bring for the parts at rest, with no barrier or resonance calculated, and a negative one means that the step gives out energy. Single points in PySCF, in a triple-zeta basis with diffuse functions (quadruple zeta for CCSD(T)), on ωB97X-D3(BJ) structures, with a shared spin–orbit shift and, unless the value is vertical, zero-point energy. A member may never have been made. Each ion has the lowest form that any start reached. Other isomers weren't searched for, and may lie lower. Thresholds of attachment aren't checked against measurements."], "members": [{"member": "e⁻ + Si(NMe2)2(OMe) → Si(NMe2)2 + OCH3⁻", "ωB97M-V": 1.27, "PBE0-D3(BJ)": 1.48, "r²SCAN-D4": 1.56, "B2GP-PLYP-D3(BJ)": 1.44, "CCSD(T)": 1.38}, {"member": "e⁻ + Si(NMe2)(OMe)2 → Si(NMe2)(OMe) + OCH3⁻", "ωB97M-V": 1.11, "PBE0-D3(BJ)": 1.32, "r²SCAN-D4": 1.41, "B2GP-PLYP-D3(BJ)": 1.28, "CCSD(T)": 1.24}, {"member": "e⁻ + Si(OMe)3 → Si(OMe)2 + OCH3⁻", "ωB97M-V": 1.14, "PBE0-D3(BJ)": 1.39, "r²SCAN-D4": 1.5, "B2GP-PLYP-D3(BJ)": 1.34, "CCSD(T)": 1.29}], "agreement": {"margin": 0.05, "all methods": {"on_each_member's_sign": {"agree": 3, "disagree": 0}, "on_each_pair's_order": {"agree": 2, "disagree": 0, "too_close_to_tell": 1}}, "PBE0-D3(BJ) against ωB97M-V": {"on_each_member's_sign": {"agree": 3, "disagree": 0}, "on_each_pair's_order": {"agree": 2, "disagree": 0, "too_close_to_tell": 1}, "mean_difference": 0.223, "mean_absolute_difference_as_percent_of_the_mean_size": 19.0, "mean_absolute_difference_in_changes_between_members_as_percent_of_their_mean_size": 25.0}, "r²SCAN-D4 against ωB97M-V": {"on_each_member's_sign": {"agree": 3, "disagree": 0}, "on_each_pair's_order": {"agree": 2, "disagree": 0, "too_close_to_tell": 1}, "mean_difference": 0.317, "mean_absolute_difference_as_percent_of_the_mean_size": 27.0, "mean_absolute_difference_in_changes_between_members_as_percent_of_their_mean_size": 43.8}, "B2GP-PLYP-D3(BJ) against ωB97M-V": {"on_each_member's_sign": {"agree": 3, "disagree": 0}, "on_each_pair's_order": {"agree": 2, "disagree": 0, "too_close_to_tell": 1}, "mean_difference": 0.18, "mean_absolute_difference_as_percent_of_the_mean_size": 15.3, "mean_absolute_difference_in_changes_between_members_as_percent_of_their_mean_size": 18.8}, "CCSD(T) against ωB97M-V": {"on_each_member's_sign": {"agree": 3, "disagree": 0}, "on_each_pair's_order": {"agree": 2, "disagree": 0, "too_close_to_tell": 1}, "mean_difference": 0.13, "mean_absolute_difference_as_percent_of_the_mean_size": 11.1, "mean_absolute_difference_in_changes_between_members_as_percent_of_their_mean_size": 25.0}}}, {"quantity": "the threshold at 0 K of dissociative ionisation, in eV", "methods_and_checks": ["A threshold is the least energy that an electron has to bring for the parts at rest, with no barrier or resonance calculated, and a negative one means that the step gives out energy. Single points in PySCF, in a triple-zeta basis with diffuse functions (quadruple zeta for CCSD(T)), on ωB97X-D3(BJ) structures, with a shared spin–orbit shift and, unless the value is vertical, zero-point energy. A member may never have been made. Each ion has the lowest form that any start reached. Other isomers weren't searched for, and may lie lower. The check that follows covers only the members that are marked as within it. On 16 measured thresholds of dissociative ionisation (of halomethanes, three hydrides and three carbonyls), ωB97M-V is off by a mean of 0.25 eV (2.1%), which passes the limit of 3% that was set beforehand, as do its trends."], "members": [{"member": "e⁻ + Si(NMe2)2(OMe) → Si(NMe2)2⁺ + OCH3 + 2 e⁻", "ωB97M-V": 10.29, "PBE0-D3(BJ)": 10.2, "r²SCAN-D4": 10.18, "B2GP-PLYP-D3(BJ)": 10.31, "CCSD(T)": 10.45}, {"member": "e⁻ + Si(NMe2)(OMe)2 → Si(NMe2)(OMe)⁺ + OCH3 + 2 e⁻", "ωB97M-V": 10.69, "PBE0-D3(BJ)": 10.61, "r²SCAN-D4": 10.59, "B2GP-PLYP-D3(BJ)": 10.71, "CCSD(T)": 10.86}, {"member": "e⁻ + Si(OMe)3 → Si(OMe)2⁺ + OCH3 + 2 e⁻", "ωB97M-V": 11.2, "PBE0-D3(BJ)": 11.18, "r²SCAN-D4": 11.16, "B2GP-PLYP-D3(BJ)": 11.27, "CCSD(T)": 11.43}], "agreement": {"margin": 0.05, "all methods": {"on_each_member's_sign": {"agree": 3, "disagree": 0}, "on_each_pair's_order": {"agree": 3, "disagree": 0}}, "PBE0-D3(BJ) against ωB97M-V": {"on_each_member's_sign": {"agree": 3, "disagree": 0}, "on_each_pair's_order": {"agree": 3, "disagree": 0}, "mean_difference": -0.0633, "mean_absolute_difference_as_percent_of_the_mean_size": 0.6, "mean_absolute_difference_in_changes_between_members_as_percent_of_their_mean_size": 7.7}, "r²SCAN-D4 against ωB97M-V": {"on_each_member's_sign": {"agree": 3, "disagree": 0}, "on_each_pair's_order": {"agree": 3, "disagree": 0}, "mean_difference": -0.0833, "mean_absolute_difference_as_percent_of_the_mean_size": 0.8, "mean_absolute_difference_in_changes_between_members_as_percent_of_their_mean_size": 7.7}, "B2GP-PLYP-D3(BJ) against ωB97M-V": {"on_each_member's_sign": {"agree": 3, "disagree": 0}, "on_each_pair's_order": {"agree": 3, "disagree": 0}, "mean_difference": 0.0367, "mean_absolute_difference_as_percent_of_the_mean_size": 0.3, "mean_absolute_difference_in_changes_between_members_as_percent_of_their_mean_size": 5.5}, "CCSD(T) against ωB97M-V": {"on_each_member's_sign": {"agree": 3, "disagree": 0}, "on_each_pair's_order": {"agree": 3, "disagree": 0}, "mean_difference": 0.187, "mean_absolute_difference_as_percent_of_the_mean_size": 1.7, "mean_absolute_difference_in_changes_between_members_as_percent_of_their_mean_size": 7.7}}}]}